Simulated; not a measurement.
{"formula": "RbK3(NO3)4", "space_group": "R32", "property": "orbital make-up of the electronic states", "method": {"name": "r²SCAN, with Löwdin's projections of the states", "program": "our DFT code", "known_error": "In our tests on 61 crystals, our DFT code and VASP agreed within 0.05 eV on a centre and 1 point on a share nine times in ten, but another choice of orbitals often changes a share by 10 to 60% of itself, and typically moves a centre by 0.1 eV, or by 0.3 for an early metal's d and 0.7 for a metal's p."}, "notes": ["Our DFT code projects the states on free atoms' orbitals, made orthogonal by Löwdin's method, and our own script averages over energy, so counts and shares are approximate.", "A shell's centre is the mean energy of the middle 80% of its filled states, over all its element's atoms, and its marks are the means around their 10% and 90% points. Its count includes its share of the bonds, so a formally empty shell has one too.", "What a shell has below the lowest energy that is counted, as in the 2s bands of N, O and F, is left out, so its count can be short.", "Energies are from the valence-band top, and states are counted down to −12 eV, or −17 for Rb 4p and K 3p. A shell may have gaps between its marks, so its centre is a mean and needn't be a level. Weight in a distant band can pull a mark far out, and the centre too.", "The shares of the highest filled and the lowest empty state are means over any states that are degenerate with them. Those within 0.3 eV can differ, since a flatter band nearby can outweigh that state.", "The rest of the states lies in shells that aren't named, such as most elements' outer s, or in no orbital, as between the atoms. Most metals' empty p shells aren't projected on, so their neighbours' counts and shares take in part of that weight.", "These states are calculated without spin–orbit coupling, which would split Rb 4p.", "The remaining notes are on the crystal's structure and ground state.", "The gap in r²SCAN is typically 20 to 30% too narrow, by our tests."], "structure": {"cell": {"a": 11.274, "c": 9.78}, "sites": [["Rb", "3a", 0, 0, 0], ["K", "9d", 0.5137, 0, 0], ["N", "3b", 0, 0, 0.5], ["N", "9e", 0.4859, 0, 0.5], ["O", "9e", 0.5971, 0, 0.5], ["O", "9e", 0.8889, 0, 0.5], ["O", "18f", 0.0418, 0.2226, 0.8246]], "relaxed_in": "r²SCAN", "starting_structure": "a calculated one from the Alexandria database"}, "values": {"filled_shells": {"Rb 4p": {"electrons_per_atom": 6.0, "centre_eV": -8.74, "lower_mark_eV": -9.2, "upper_mark_eV": -7.8}, "K 3p": {"electrons_per_atom": 6.0, "centre_eV": -11.48, "lower_mark_eV": -11.6, "upper_mark_eV": -11.1}, "N 2p": {"electrons_per_atom": 1.8, "centre_eV": -7.69, "lower_mark_eV": -8.0, "upper_mark_eV": -7.2}, "O 2p": {"electrons_per_atom": 4.6, "centre_eV": -3.02, "lower_mark_eV": -8.1, "upper_mark_eV": -0.4}}, "shares_within_0.3_eV_of_the_valence_band_top_percent": {"O 2p": 99, "the rest": 1}, "shares_within_0.3_eV_of_the_conduction_band_bottom_percent": {"O 2p": 52, "N 2p": 36, "the rest": 12}, "shares_of_the_highest_filled_state_percent": {"O 2p": 99, "the rest": 1}, "shares_of_the_lowest_empty_state_percent": {"O 2p": 49, "N 2p": 36, "the rest": 16}}, "ground_state": {"method": "r²SCAN", "program": "our DFT code", "energy_above_hull_meV_per_atom": 31, "magnetic_order": "none"}, "notes_on_the_results": {"notes": ["The highest energy at which Rb 4p holds most of the states is −8.56 eV, and the next band begins 0.50 eV above that. The highest energy at which K 3p holds most of the states is −11.36 eV, and the next band begins 1.25 eV above that."]}, "run_times": {"this_property": ["Our DFT code, r²SCAN single point with density of states (20 atoms, 4×4×4 k-mesh, 8×8×8 k-mesh for the density of states): 56 s on 16 vCPUs (Intel Xeon)."]}}